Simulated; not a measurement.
{"formula": "Bi2O2(TeO3)", "space_group": "Aem2", "property": "point defect", "of": {"defect": "N on O's site", "site": ["O", "8d", 0.4336, 0.1449, 0.2061]}, "method": {"name": "r²SCAN+rVV10 supercell at one k-point, searched from several starting structures in PBEsol, corrected for its size, and set against HSE06's band edges", "program": "VASP 6.6.1, with our DFT code for the band edges and the permittivity, and pydefect 0.10.1 for the correction", "known_error": "Twenty-four acceptors' levels were 0.26 eV from measured ones on average, and mostly too deep; formation energies were 0.5 eV off for Schottky and Frenkel pairs, nearly all in halides, and a like calculation of neutral oxygen vacancies was 0.8 eV off."}, "notes": ["N₂ and O₂ are taken as no richer than at 1000 K and 1 bar, and all else is at 0 K.", "Only the nearest neighbours are listed, so longer bonds may be left out. In such a compound of Bi, HSE06's gap may be too wide as well as too narrow, and the levels' depths err with it. The edges' error also passes into the formation energies of charged states, and of those with a shallow or localised carrier.", "The remaining notes are on the crystal's structure and ground state.", "Without spin–orbit coupling, a wide gap in r²SCAN+rVV10 of an oxide of Bi is typically within about 10% of the measured edge of absorption."], "caution": "Some of these results are doubtful; see the notes after them.", "structure": {"cell": {"a": 11.542, "b": 16.442, "c": 5.497}, "sites": [["Bi", "4c", 0.1208, 0.25, 0], ["Bi", "4c", 0.3763, 0.25, 0.4822], ["Bi", "8d", 0.1088, 0.085, 0.4682], ["Te", "8d", 0.3685, 0.0797, 0.9602], ["O", "4a", 0, 0, 0.2671], ["O", "4c", 0.2095, 0.25, 0.3492], ["O", "8d", 0.0186, 0.1606, 0.1884], ["O", "8d", 0.2349, 0.0454, 0.1216], ["O", "8d", 0.2965, 0.1593, 0.7682], ["O", "8d", 0.4336, 0.1449, 0.2061]], "relaxed_in": "r²SCAN+rVV10", "starting_structure": "a measured one from the Crystallography Open Database"}, "values": {"host_band_gap_eV": 3.14, "stable_charges": [1, -1], "transition_levels": [{"charges": "+1/-1", "above_valence_band_eV": 1.09, "below_conduction_band_eV": 2.05}], "formation_energy_with_fermi_level_at_valence_band_top_eV": {"+1": 2.48, "0": 3.76, "-1": 4.65}, "formation_energy_with_fermi_level_in_mid_gap_eV": 3.08, "growth_for_these_energies": {"favours_the_defect": "most", "chemical_potentials_from_elements_at_0_K_eV": {"N": -1.03, "O": -1.84}, "in_equilibrium_with": ["N₂ gas at 1000 K and 1 bar", "solid Bi₂O₂Te from the Materials Project"]}, "capture_of_a_carrier": {"charge_before": 0, "captures": "electron", "zero_phonon_line_eV": 2.25, "relaxation_energy_eV": 0.72, "mean_phonon_energy_meV": 48, "huang_rhys_factor": null, "classical_barrier_to_nonradiative_capture_eV": 0.82, "emission_peak_if_radiative_eV": 1.53, "emission_width_at_300_K_eV": 0.51}}, "ground_state": {"method": "r²SCAN+rVV10", "program": "our DFT code", "energy_above_hull_meV_per_atom": 0, "magnetic_order": "none"}, "notes_on_the_results": {"notes": ["Charges from +1 to −1 were calculated, in a supercell of 96 atoms whose images lie 11.5 Å apart. There, at one mean-value k-point, away from Γ, VASP relaxed ten defect structures with PBEsol, and then, with r²SCAN+rVV10, the best at each charge that the defect held. A relaxation stops, often at its first step in the second functional, once it is predicted to gain under 4 meV more in the first or 8 meV in the second, and that gain is counted. One that runs out of steps may have up to 50 meV left. The size correction (after Kumagai and Oba) uses a static permittivity of 17 to 51 by axis. Of three sites it is on the one that is lowest at a charge of −1, by 0.21 and 0.49 eV in PBEsol. Its other charges were started only there, and on another site its levels may differ. Of the six sites that O has, only three were calculated.", "Aligned by the mean electrostatic potential, HSE06's valence-band top lies 0.45 eV below r²SCAN+rVV10's, and its conduction-band bottom 0.23 eV above r²SCAN+rVV10's, whose gap is 2.47 eV with the supercell's settings. These values leave out spin–orbit coupling, which narrows the ground state's gap by 0.07 eV. Unless it is said below, a deep level stays put while those edges move, so its depth changes by that edge's shift.", "The level (+1/−1) takes more than one electron at once (negative U), and there the charge 0 lies 0.20 eV higher.", "At a charge of −1, it has 1 Te at 1.93 Å and 1 Bi at 2.24 Å, where O had 1 Te at 1.88 Å and 1 Bi at 2.39 Å. At a charge of +1, it has 2 Te at 1.92 to 2.04 Å, where O had 1 Te at 1.88 Å and 1 Bi at 2.39 Å (of which 1 Bi is now 2.63 Å away), and lies 0.3 Å off the site, and one O atom has moved 2.2 Å off its site.", "At a charge of 0 the defect can capture an electron from the conduction-band bottom, which frees 2.25 eV. The atoms then move, by 5.2 amu^½ Å in mass-weighted distance, and give 0.72 eV to phonons, so the emission peaks at 1.53 eV. Of that relaxation, 0.25 eV is the correction for the cell's size, mostly for the ions' polarisation beyond it. The motion and its forces are only those within the cell. By the forces that set off that motion, the phonons' mean energy is 48 meV, and so the Huang–Rhys factor is 15. That makes the band 0.43 eV wide at half its height in the cold, and 0.51 eV at 300 K. The two states' parabolas cross 0.82 eV up, which is the classical barrier to capture without light. Any error in HSE06's gap passes into these energies. This capture is at the level (0/−1), 0.89 eV above the valence-band top and 2.25 eV below the conduction-band bottom. That isn't among the levels above, since the state at a charge of 0 misses being stable by 0.20 eV where it comes nearest. In that state, with one unpaired electron and 47% of the atoms' spin on one N, it has 2 Te at 1.99 to 2.37 Å and 1 Bi at 2.42 Å, where O had 1 Te at 1.88 Å and 1 Bi at 2.39 Å, and lies 0.3 Å off the site. Stiff modes rule the phonons' mean energy, and far softer ones the atoms' motion, so that Huang–Rhys factor can't be trusted. In our tests in GaN, this method's emission peaks were 0.15 to 0.9 eV too low."]}, "run_times": {"this_property": ["Our DFT code, r²SCAN single point (32 atoms, 24 k-points): 40 s on 4 vCPUs (Intel Xeon 6975P-C).", "Our DFT code, r²SCAN single point (32 atoms, 96 k-points): 19 s on 16 vCPUs (AMD EPYC).", "Our DFT code, r²SCAN single point with band energies, 3 runs (32 atoms): from 35 s (48 k-points, bands at 4 k-points) to 1.9 min (24 k-points, bands at 28 k-points) on 4 vCPUs, summing to 3.4 min.", "Our DFT code, HSE06 single point with band energies (32 atoms, 24 k-points, bands at 1 k-point): 2.4 min on 32 vCPUs (AMD EPYC).", "Our DFT code, r²SCAN DFPT Γ-point phonons, permittivity and Born charges with their ground state (32 atoms, 45 k-points, further k-points of its own for the field's response): 11 s on one H100 GPU.", "Our DFT code, r²SCAN DFPT Γ-point phonons with their ground state (32 atoms, 120 k-points): 6.2 min on 16 vCPUs (AMD EPYC).", "pydefect, finite-size charge corrections, 17 runs: 2 to 4 s each on 4 vCPUs, summing to 44 s.", "Its runs, timed or not, include those on the perfect crystal, and any on an element, but not those behind its hull of competing phases."]}}